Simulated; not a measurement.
{"formula": "Ca4YO(BO3)3", "space_group": "Cm", "property": "orbital make-up of the electronic states", "method": {"name": "r²SCAN, with Löwdin's projections of the states", "program": "our DFT code", "known_error": "In our tests on 61 crystals, our DFT code and VASP agreed within 0.05 eV on a centre and 1 point on a share nine times in ten, but another choice of orbitals often changes a share by 10 to 60% of itself, and typically moves a centre by 0.1 eV, or by 0.3 for an early metal's d and 0.7 for a metal's p."}, "notes": ["Our DFT code projects the states on free atoms' orbitals, made orthogonal by Löwdin's method, and our own script averages over energy, so counts and shares are approximate.", "A shell's centre is the mean energy of the middle 80% of its filled states, over all its element's atoms, and its marks are the means around their 10% and 90% points. Its count includes its share of the bonds, so a formally empty shell has one too.", "What a shell has below the lowest energy that is counted, as in the 2s bands of N, O and F, is left out, so its count can be short.", "Energies are from the valence-band top, and states are counted down to −12 eV. A shell may have gaps between its marks, so its centre is a mean and needn't be a level. Weight in a distant band can pull a mark far out, and the centre too.", "The shares of the highest filled and the lowest empty state are means over any states that are degenerate with them. Those within 0.3 eV can differ, since a flatter band nearby can outweigh that state.", "The empty d shell of Ca is projected on for the shares, and not for the counts.", "The d shells of Ca and Y are wide enough to take in part of the neighbours' states, so their weight in the filled states can be too high.", "The remaining notes are on the crystal's structure and ground state.", "The gap in r²SCAN is typically 20 to 30% too narrow, by our tests."], "caution": "Some of these results are doubtful; see the notes after them.", "values": {"filled_shells": {"Y 4d": {"electrons_per_atom": 1.2, "centre_eV": -2.27, "lower_mark_eV": -4.9, "upper_mark_eV": -0.9}, "B 2p": {"electrons_per_atom": 1.1, "centre_eV": -4.13, "lower_mark_eV": -4.7, "upper_mark_eV": -3.3}, "O 2p": {"electrons_per_atom": 5.1, "centre_eV": -2.28, "lower_mark_eV": -5.0, "upper_mark_eV": -0.5}}, "shares_within_0.3_eV_of_the_valence_band_top_percent": {"O 2p": 95, "Ca 3d": 3, "the rest": 2}, "shares_within_0.3_eV_of_the_conduction_band_bottom_percent": {"Ca 3d": 30, "Y 4d": 15, "O 2p": 5, "B 2p": 2, "the rest": 47}, "shares_of_the_highest_filled_state_percent": {"O 2p": 96, "Ca 3d": 3, "the rest": 1}, "shares_of_the_lowest_empty_state_percent": {"Ca 3d": 21, "Y 4d": 4, "O 2p": 2, "B 2p": 2, "the rest": 72}}, "structure": {"cell": {"a": 8.056, "b": 15.989, "c": 3.524, "beta": 101.22}, "sites": [["Ca", "4b", 0, 0.1121, 0], ["Ca", "4b", 0.1206, 0.317, 0.326], ["Y", "2a", 0.3615, 0, 0.6756], ["B", "2a", 0.7316, 0, 0.3722], ["B", "4b", 0.3081, 0.194, 0.7538], ["O", "2a", 0.1898, 0, 0.0958], ["O", "2a", 0.557, 0, 0.2762], ["O", "4b", 0.1494, 0.1729, 0.5569], ["O", "4b", 0.3179, 0.4254, 0.4201], ["O", "4b", 0.3297, 0.2684, 0.9514], ["O", "4b", 0.4442, 0.1411, 0.7492]], "relaxed_in": "r²SCAN", "starting_structure": "a calculated one from the Materials Project"}, "ground_state": {"method": "r²SCAN", "program": "our DFT code", "energy_above_hull_meV_per_atom": 2, "magnetic_order": "none"}, "notes_on_the_results": {"notes": ["The rest of the states lies in shells that aren't named, such as most elements' outer s, or in no orbital, as between the atoms. At the conduction-band bottom it is so large that the named shells are a poor description. Most metals' empty p shells aren't projected on, so their neighbours' counts and shares take in part of that weight."]}, "run_times": {"this_property": ["Our DFT code, r²SCAN single point with density of states, 2 runs (18 atoms, 112 k-points, 1,024-point k-mesh for the density of states): 63 to 72 s each on 16 vCPUs (AMD EPYC).", "Of these, the runs added for the analysis of the shells (methods run: r²SCAN) used 17 vCPU-minutes.", "Of these, the runs added for the analysis of the band edges (methods run: r²SCAN) used 19 vCPU-minutes.", "A calculation may also rest on runs that weren't added for it."]}}